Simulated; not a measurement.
{"formula": "Ba2PaScAs4", "space_group": "P2/m", "property": "Bader charges", "method": {"name": "r²SCAN+rVV10, with Bader's analysis of the density", "program": "our DFT code", "known_error": "In our tests on over 100 crystals, our DFT code's and VASP's mean charges of an element differed by 0.01 e in the median, and by about 0.3 e at most, in perchlorates, where our DFT code's match a calculation with all the electrons."}, "notes": ["Sites are numbered by element in the order of the structure's list, and are given only where an element's atoms differ by 0.05 e or more.", "A Bader charge is not an oxidation state: in a salt it's usually smaller, and in an alloy it also counts how the atoms share the space.", "Our own script averages the atoms' charges, and gives any maximum of the density on a bond between two like atoms of a non-metal or metalloid to those atoms.", "The values leave out spin–orbit coupling.", "The remaining notes are on the crystal's structure and ground state.", "Few compounds of Pa have been made, so a missing competing phase is likelier than usual."], "caution": "The crystal's structure or ground state is in some doubt; see the notes after the results.", "structure": {"cell": {"a": 7.239, "b": 4.275, "c": 7.781, "beta": 108.46}, "sites": [["Ba", "1a", 0, 0, 0], ["Ba", "1e", 0.5, 0.5, 0], ["Pa", "1f", 0, 0.5, 0.5], ["Sc", "1g", 0.5, 0, 0.5], ["As", "2m", 0.2357, 0, 0.7015], ["As", "2n", 0.2658, 0.5, 0.3005]], "relaxed_in": "r²SCAN+rVV10", "starting_structure": "a calculated one from the Alexandria database"}, "values": {"mean_charges_e": {"Ba": 1.3, "Pa": 1.91, "Sc": 1.71, "As": -1.55}, "charges_of_unlike_sites_e": {"As1": -1.53, "As2": -1.58}, "mean_basin_volumes_Å3": {"Ba": 27.7, "Pa": 21.7, "Sc": 12.2, "As": 34.8}}, "ground_state": {"method": "r²SCAN+rVV10", "program": "our DFT code", "energy_above_hull_meV_per_atom": 40, "magnetic_order": "none"}, "notes_on_the_results": {"notes": ["The remaining notes are on the crystal's structure and ground state.", "In r²SCAN+rVV10, a gap as narrow as this crystal's is often half the real one, or less."]}, "run_times": {"this_property": ["Our DFT code, r²SCAN+rVV10 single point with Bader charges (8 atoms, 168 k-points): 70 s on 4 vCPUs (Intel Xeon)."]}}